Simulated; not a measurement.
{"material": "amorphous Ta₀.₈Y₀.₂O₁.₄N₀.₆ on GaN", "family": "amorphous insulators on GaN and silicon carbide", "design": {"channel": "GaN", "host": "Ta", "guest": "Y", "share": 0.2, "nitrogen": 0.3}, "what": "one cell of amorphous Ta₀.₈Y₀.₂O₁.₄N₀.₆", "formula": "Ta28Y7N21O49", "method": "Quenched from the melt with the learned potential PET-MAD, which also gave the vibrations, and relaxed with its cell in r²SCAN (our DFT code). The gap with vibrations is from one snapshot, so its difference from the gap at rest is noisy. A gap is at Γ. It passes over one filled level for every 20 anions, and up to as many empty ones that are spread over fewer than ten atoms. The optical permittivity is from r²SCAN in VASP.", "check_against_measurements": {"summary": "Barriers for holes were compared with 18 photoemission values from three groups, mostly of simple oxides on GaN. A change of insulator within one group's values was 0.63 eV off, against 1.03 eV for predicting no change, but among the metal oxides alone it was hardly better than predicting no change. Barriers for electrons failed the same check (1.6 eV off, no better than no change), and oxynitrides, the interface's own dipole and the other properties are unchecked.", "properties": {"barrier for holes": {"bar": "missed, with an error in a change of 0.63 eV, where 0.5 was allowed and predicting no change gives 1.03", "least_change_taken_as_resolved": "0.65 eV"}}, "failed": {"barrier for electrons": "an error in a change of 1.63 eV, against a bar of 0.50 and 1.60 for predicting no change"}}, "known_limit": "Against 12 measured cases on GaN and SiC, ten of this method's conduction edges were within about 0.8 eV, as often high as low. MgO's was about 3 eV too low, and that of an oxide of Al and Ti 1.5 eV too high. So a change in the barrier for electrons between insulators was no better than predicting none.", "caveats": ["By our own rule, a cell is partly crystallised if its cations' strongest Bragg peak is over half a perfect crystal's. Glassy ones have 0.15 to 0.4 of it, and some lie between.", "The hybrid's gaps of these glasses can miss those of real films by about 2 eV either way. Silica's is 9.9 eV against a measured 8.9 (Afanas'ev and Stesmans, 2000), and MgO's barriers on GaN are 2.3 eV for holes and 0.1 for electrons, against a measured 1.2 and 2.8 (Supardan and colleagues, 2019)."], "quench_ps": 14.1, "partly_crystallised": false, "density_g_cm3": 7.488, "optical_permittivity_zz": 4.772, "gap_ev": {"r2scan": 3.143, "hse06": 3.977, "dielectric_dependent_pbe0": 4.405, "dielectric_dependent_pbe0_with_vibrations": 4.172}, "cations": {"Ta": {"anions_around": 5.643, "median_bond_angstrom": 2.006}, "Y": {"anions_around": 6.857, "median_bond_angstrom": 2.335}}, "largest_force_left_ev_angstrom": 0.055, "structure_from_learned_potential": {"lattice_angstrom": [[11.428, 0.0, 0.0], [0.0, 11.428, 0.0], [0.0, 0.0, 11.428]], "sites_fractional": [["Ta", 0.0884, 0.9205, 0.3181], ["O", 0.8107, 0.8533, 0.4859], ["O", 0.9425, 0.756, 0.9365], ["Ta", 0.5069, 0.0293, 0.426], ["O", 0.4934, 0.8759, 0.3596], ["O", 0.6749, 0.0113, 0.3193], ["N", 0.3572, 0.0898, 0.4852], ["O", 0.6757, 0.7524, 0.633], ["N", 0.729, 0.1837, 0.1697], ["O", 0.1054, 0.9038, 0.8339], ["O", 0.3996, 0.4633, 0.1272], ["O", 0.7825, 0.0569, 0.5372], ["N", 0.6837, 0.6456, 0.4105], ["N", 0.0037, 0.0258, 0.4353], ["Y", 0.1803, 0.4342, 0.8103], ["Ta", 0.5025, 0.74, 0.8794], ["Y", 0.4864, 0.4268, 0.751], ["O", 0.727, 0.1784, 0.9051], ["Ta", 0.7109, 0.5225, 0.2974], ["Ta", 0.5855, 0.0936, 0.1728], ["N", 0.4481, 0.1021, 0.2739], ["Ta", 0.9697, 0.4654, 0.5819], ["Ta", 0.0424, 0.192, 0.3942], ["O", 0.1837, 0.2693, 0.4539], ["O", 0.1122, 0.3005, 0.9245], ["O", 0.174, 0.9085, 0.1697], ["O", 0.5627, 0.9468, 0.5669], ["Ta", 0.3903, 0.3179, 0.0521], ["N", 0.2915, 0.0076, 0.7253], ["N", 0.378, 0.3415, 0.3679], ["N", 0.9293, 0.9167, 0.247], ["O", 0.9566, 0.3124, 0.5146], ["Ta", 0.8299, 0.3002, 0.2425], ["Ta", 0.6935, 0.5483, 0.0059], ["N", 0.1218, 0.5246, 0.5199], ["Y", 0.1264, 0.1099, 0.845], ["O", 0.4682, 0.6136, 0.7837], ["N", 0.5287, 0.221, 0.0612], ["N", 0.2804, 0.2328, 0.1473], ["Ta", 0.8947, 0.8473, 0.0911], ["Ta", 0.079, 0.7014, 0.548], ["O", 0.2075, 0.229, 0.7063], ["Ta", 0.4078, 0.0027, 0.8445], ["Ta", 0.8206, 0.0532, 0.8446], ["Ta", 0.2097, 0.068, 0.1193], ["Y", 0.557, 0.7901, 0.1846], ["O", 0.7131, 0.4152, 0.141], ["Ta", 0.54, 0.3585, 0.451], ["N", 0.621, 0.4218, 0.9267], ["N", 0.8785, 0.3003, 0.0546], ["Y", 0.7639, 0.2505, 0.5379], ["Ta", 0.3405, 0.1605, 0.6444], ["Ta", 0.0369, 0.2903, 0.0757], ["Ta", 0.2816, 0.4343, 0.5093], ["O", 0.8546, 0.5366, 0.9697], ["O", 0.4088, 0.3052, 0.5845], ["O", 0.6942, 0.0612, 0.7302], ["O", 0.7526, 0.8015, 0.1257], ["O", 0.4571, 0.1478, 0.772], ["N", 0.0755, 0.1152, 0.0482], ["O", 0.0061, 0.428, 0.7291], ["O", 0.2268, 0.5078, 0.3188], ["O", 0.5495, 0.4566, 0.3046], ["N", 0.8432, 0.9008, 0.7534], ["O", 0.3433, 0.8243, 0.8484], ["N", 0.0082, 0.2782, 0.253], ["N", 0.114, 0.7712, 0.3924], ["O", 0.0625, 0.4736, 0.1081], ["Ta", 0.3115, 0.1883, 0.3354], ["N", 0.1663, 0.0916, 0.2978], ["O", 0.6445, 0.6125, 0.1584], ["O", 0.1838, 0.676, 0.6906], ["O", 0.8048, 0.5085, 0.5918], ["O", 0.5444, 0.9024, 0.8344], ["O", 0.9462, 0.1301, 0.7872], ["O", 0.3566, 0.3608, 0.8958], ["O", 0.0945, 0.8601, 0.6239], ["O", 0.6592, 0.6813, 0.9148], ["O", 0.9986, 0.7024, 0.1419], ["O", 0.8621, 0.9759, 0.9896], ["O", 0.3099, 0.0471, 0.9726], ["O", 0.6125, 0.3827, 0.6008], ["O", 0.1207, 0.5911, 0.9051], ["Ta", 0.0038, 0.5948, 0.011], ["Ta", 0.978, 0.8103, 0.7754], ["O", 0.568, 0.9594, 0.0879], ["N", 0.7209, 0.3661, 0.3819], ["O", 0.8741, 0.4918, 0.2681], ["N", 0.4173, 0.5299, 0.4764], ["Ta", 0.3875, 0.5202, 0.2876], ["O", 0.9383, 0.6285, 0.4493], ["Ta", 0.8392, 0.9915, 0.3826], ["Ta", 0.2476, 0.829, 0.7073], ["Y", 0.0505, 0.5797, 0.296], ["Ta", 0.7906, 0.6695, 0.5406], ["N", 0.9429, 0.6869, 0.6586], ["O", 0.4324, 0.6757, 0.2915], ["O", 0.5822, 0.1912, 0.4618], ["O", 0.4594, 0.727, 0.0316], ["Ta", 0.6922, 0.2861, 0.0208], ["O", 0.8522, 0.172, 0.3671], ["O", 0.3544, 0.8062, 0.5905], ["Y", 0.4905, 0.7252, 0.4838], ["Ta", 0.7175, 0.9291, 0.6289], ["O", 0.3024, 0.4631, 0.6714]]}, "structure_after_r2scan": {"lattice_angstrom": [[11.777, 0.273, 0.029], [0.273, 11.207, -0.042], [0.029, -0.042, 11.377]], "sites_fractional": [["Ta", 0.0904, 0.9183, 0.3105], ["O", 0.8173, 0.8448, 0.4798], ["O", 0.9316, 0.7634, 0.9416], ["Ta", 0.5254, 0.0325, 0.4415], ["O", 0.5021, 0.8951, 0.3454], ["O", 0.6877, 0.0214, 0.3312], ["N", 0.3691, 0.0835, 0.477], ["O", 0.7117, 0.746, 0.6509], ["N", 0.7429, 0.1732, 0.1583], ["O", 0.1157, 0.8767, 0.8287], ["O", 0.4126, 0.452, 0.1427], ["O", 0.7996, 0.0558, 0.5516], ["N", 0.677, 0.6397, 0.4198], ["N", 0.0119, 0.0223, 0.4358], ["Y", 0.1883, 0.431, 0.825], ["Ta", 0.4948, 0.74, 0.8763], ["Y", 0.4903, 0.4167, 0.7523], ["O", 0.7457, 0.2008, 0.8751], ["Ta", 0.6879, 0.5142, 0.3008], ["Ta", 0.596, 0.1117, 0.1886], ["N", 0.4908, 0.1755, 0.3137], ["Ta", 0.9796, 0.4618, 0.5962], ["Ta", 0.0488, 0.1866, 0.4032], ["O", 0.1927, 0.2303, 0.4821], ["O", 0.1232, 0.2995, 0.9385], ["O", 0.1855, 0.8991, 0.1677], ["O", 0.5814, 0.9259, 0.5627], ["Ta", 0.4029, 0.3106, 0.0603], ["N", 0.2658, 0.0193, 0.712], ["N", 0.3468, 0.3611, 0.3784], ["N", 0.9319, 0.9219, 0.2466], ["O", 0.9659, 0.3032, 0.5223], ["Ta", 0.8297, 0.2935, 0.2434], ["Ta", 0.6897, 0.5491, 0.0089], ["N", 0.1185, 0.5079, 0.5089], ["Y", 0.128, 0.118, 0.8468], ["O", 0.484, 0.6094, 0.7769], ["N", 0.5471, 0.2241, 0.0568], ["N", 0.3064, 0.2104, 0.1551], ["Ta", 0.8805, 0.8492, 0.1002], ["Ta", 0.0789, 0.6961, 0.5356], ["O", 0.202, 0.2524, 0.7174], ["Ta", 0.394, 0.0025, 0.8278], ["Ta", 0.8297, 0.0496, 0.8454], ["Ta", 0.216, 0.0596, 0.1208], ["Y", 0.5456, 0.7951, 0.1722], ["O", 0.7093, 0.4119, 0.137], ["Ta", 0.5284, 0.3264, 0.4428], ["N", 0.6267, 0.425, 0.9231], ["N", 0.8805, 0.2987, 0.0558], ["Y", 0.7675, 0.2662, 0.5372], ["Ta", 0.3127, 0.1655, 0.6273], ["Ta", 0.0334, 0.2889, 0.082], ["Ta", 0.2833, 0.4532, 0.5313], ["O", 0.8458, 0.5391, 0.9642], ["O", 0.4038, 0.3075, 0.5823], ["O", 0.6907, 0.0316, 0.7517], ["O", 0.7425, 0.8104, 0.1396], ["O", 0.4369, 0.1423, 0.7479], ["N", 0.0822, 0.1118, 0.0556], ["O", 0.0179, 0.4194, 0.7409], ["O", 0.2156, 0.5521, 0.2584], ["O", 0.5321, 0.4658, 0.3362], ["N", 0.869, 0.8988, 0.7476], ["O", 0.3454, 0.8242, 0.8149], ["N", 0.0102, 0.2819, 0.2584], ["N", 0.1068, 0.767, 0.3817], ["O", 0.05, 0.474, 0.0968], ["Ta", 0.3157, 0.1941, 0.3393], ["N", 0.1773, 0.0913, 0.2979], ["O", 0.6342, 0.6113, 0.1643], ["O", 0.2021, 0.6753, 0.6533], ["O", 0.8134, 0.4889, 0.582], ["O", 0.5308, 0.9067, 0.8474], ["O", 0.955, 0.1225, 0.7936], ["O", 0.3646, 0.358, 0.9073], ["O", 0.0797, 0.8534, 0.6169], ["O", 0.6471, 0.6925, 0.9316], ["O", 0.9744, 0.6955, 0.1436], ["O", 0.8517, 0.982, 0.9951], ["O", 0.3066, 0.0488, 0.9608], ["O", 0.5986, 0.3878, 0.5817], ["O", 0.0952, 0.6049, 0.884], ["Ta", 0.9875, 0.5986, 0.0007], ["Ta", 0.9915, 0.7895, 0.7772], ["O", 0.5519, 0.9779, 0.1124], ["N", 0.7017, 0.3414, 0.3665], ["O", 0.8522, 0.479, 0.2805], ["N", 0.3649, 0.5754, 0.4728], ["Ta", 0.3661, 0.5359, 0.2918], ["O", 0.9371, 0.6305, 0.4426], ["Ta", 0.8435, 0.9909, 0.391], ["Ta", 0.2403, 0.8372, 0.6832], ["Y", 0.0337, 0.5611, 0.2858], ["Ta", 0.7948, 0.6578, 0.5329], ["N", 0.9585, 0.6599, 0.658], ["O", 0.4326, 0.6859, 0.2833], ["O", 0.6022, 0.1732, 0.5076], ["O", 0.4383, 0.7314, 0.0239], ["Ta", 0.7028, 0.2829, 0.0117], ["O", 0.862, 0.1723, 0.3705], ["O", 0.3456, 0.8335, 0.5641], ["Y", 0.4812, 0.738, 0.4674], ["Ta", 0.7361, 0.9202, 0.6355], ["O", 0.3141, 0.4706, 0.6944]]}, "run_times": ["r²SCAN and HSE06 on the channel's crystal in our DFT code (4 atoms): 11 s on 16 vCPUs (Intel Xeon).", "melt, quench and vibrations of the glass with PET-MAD, 6 runs (105 atoms): 1,091 to 4,644 s each on 4 vCPUs (AMD EPYC, Intel Xeon).", "r²SCAN relaxation of the glass in our DFT code, 6 runs (105 atoms): 288 to 710 s each on 16 vCPUs (Intel Xeon).", "levels of the glass in our DFT code, once with HSE06 and twice with dielectric-dependent PBE0, 6 runs (105 atoms): 411 to 767 s each on 16 vCPUs (Intel Xeon).", "melt and quench of the insulator on the channel with PET-MAD, 10 runs (281 atoms): 722 to 2,167 s each on 16 vCPUs (AMD EPYC, Intel Xeon).", "r²SCAN relaxation of the stack in our DFT code, 10 runs (371 atoms): 371 to 857 s each on 16 vCPUs (Intel Xeon)."]}